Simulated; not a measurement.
{"formula": "TiCu2Al3", "space_group": "Cmmm", "property": "optical response and colour of a metal", "method": {"name": "r²SCAN", "program": "dft", "known_error": "In our tests on 21 metals, its reflectance near 633 nm missed the measured one by 4 percentage points in the median, but by 19 to 28 in copper, TiN and AuAl₂, and in an earlier test by 38 in VN."}, "notes": ["The spectrum is that of independent particles, without local fields or spin–orbit coupling. The free electrons' damping isn't calculated, but taken as 0.1 eV. The transitions between bands are smeared by 0.1 eV, and their lifetimes, which would smooth peaks and dips, are left out.", "A reflectance is a flat surface's at normal incidence, and the colour is that of its mirror reflection in daylight. They and ε are means over polarisations. The film is free-standing and has that mean ε, and the sunlight is AM1.5G. The sphere is far smaller than the wavelength, and a value for a range is a mean over photon energy. The dip is the lowest clear local minimum from 390 to 750 nm, and its place is only rough.", "r²SCAN puts the filled d bands of Cu too high, so any transitions from them begin too low, in a true metal by some tenths of an eV.", "The lowest plasmon is taken as the first energy at which ε₁ rises through zero with an ε₂ under 2, or under 5 if that zero is sharp. The strongest peak of energy loss can lie far higher. Over 8 eV ε₁ often grazes zero, so the plasmon can be many eV wide, and another zero could have counted. Its energy hasn't been tested against measurement."], "values": {"unscreened_plasma_energy_of_free_electrons_eV": 5.19, "least_unscreened_plasma_energy_over_polarisations_eV": 3.51, "polarisation_of_plasmon_and_onset": "along c", "lowest_plasmon_eV": 16.9, "interband_onset_eV": null, "reflectance_percent": {"450 nm": 52, "550 nm": 48, "633 nm": 51, "650 nm": 52}, "permittivity_at_633_nm": {"ε1": 4.4, "ε2": 19}, "dip_in_reflectance": {"wavelength_nm": 570, "reflectance_percent": 48}, "interband_ε2": {"0.5 eV": 32, "0.75 eV": 24, "1 eV": 22, "1.25 eV": 19, "1.5 eV": 20, "2 eV": 19, "3 eV": 17, "5 eV": 10}, "colour_CIELAB": {"L*": 76, "a*": 1, "b*": -2, "C*": 2}, "sunlight_absorbed_by_an_opaque_piece_percent": 43, "daylight_through_a_10_nm_film_percent": 23, "width_of_hyperbolic_range_eV": 0.0, "absorption_of_a_small_sphere_in_water_um2_per_um3": {"400 to 700 nm": 13, "700 to 1350 nm": 6.1}, "mean_interband_ε2_from_800_to_2500_nm": 22}, "structure": {"cell": {"a": 3.857, "b": 11.593, "c": 3.772}, "sites": [["Ti", "2a", 0, 0, 0], ["Cu", "4i", 0, 0.3232, 0], ["Al", "2c", 0.5, 0, 0.5], ["Al", "4j", 0, 0.1689, 0.5]], "relaxed_in": "r²SCAN", "starting_structure": "a calculated one from the Alexandria database"}, "ground_state": {"method": "r²SCAN", "program": "dft", "energy_above_hull_meV_per_atom": 71, "magnetic_order": "none"}, "notes_on_the_results": {"notes": ["The free electrons' plasma energy is 5.19 eV (5.0 along a, 3.5 along b and 6.6 along c). The plasmon is given for light polarised along c, where the crystal conducts best. That polarisation's ε₁ first rises through zero at 1.43 eV, but with an ε₂ of 17 that is too damped to count as a plasmon. The lowest zero that is sharp, or has little loss, is the plasmon at 16.90 eV.", "For light polarised along c, the ε₂ of the transitions between bands is already over 1 at 0.3 eV, the lowest energy that is looked at, so no onset is given. A clear window, in which it stays under 1 just above the plasmon, is looked for only where the plasmon lies under 5 eV.", "At 633 nm, by axis, ε is 4.5 + 20i along a, 10 + 25i along b and −1.8 + 12i along c. Depending on the polarisation, it reflects 51% along a, 53% along b and 49% along c, a contrast of 4 points.", "The absorption of a small sphere of it in water has no strong, clear peak between 0.5 and 5 eV, but rises to 50 μm² per μm³ by 5 eV. The sphere's plasmon needs ε₁ near −3.5 and a small ε₂.", "From 2.52 eV to 3.53 eV, ε₁ is negative for one polarisation and positive for another, and that is the widest of several such stretches. But to count as hyperbolic it has to be larger in size than ε₂ in both, and no such range is 0.05 eV wide. Within that stretch it comes nearest at 3.34 eV, where ε is 5.3 + 18i along a, −5.1 + 18i along b and −0.60 + 21i along c."]}, "run_times": {"this_property": ["r²SCAN single point with independent-particle optics (6 atoms, 672 k-points, 336-point k-mesh for the optics, 63 bands, k·p interpolation between the k-points): 32 s on 4 vCPUs (AMD EPYC)."]}}